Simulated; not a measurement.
{"formula": "MnZn5", "space_group": "Amm2", "property": "plasma frequency and Fermi velocity", "method": {"name": "r²SCAN", "program": "The DFT code and BoltzTraP2 26.3.1", "known_error": "In our tests on 28 metals, its plasma frequencies missed the measured ones by 13% in the median and were mostly too high, most of all in the magnets Fe and FeSn, at 1.7 and 2.6 times the measured."}, "notes": ["BoltzTraP2 interpolated the bands from 3435 irreducible k-points. The sums over the Fermi surface are at 300 K, without spin–orbit coupling. The plasma frequency is Drude's, unscreened. All electrons are taken to have one mean free path λ, which isn't calculated. Correlations that make electrons heavier are left out.", "These are the figures of the magnetic order that is given, and can change much with that order.", "The remaining notes are on the crystal's structure and ground state.", "r²SCAN can give a metal moments that are too large, or that the real one lacks, and can choose the wrong order."], "caution": "The crystal's structure or ground state is in some doubt; see the notes after the results.", "structure": {"cell": {"a": 4.325, "b": 2.786, "c": 14.056}, "sites": [["Mn", "2a", 0, 0, 0], ["Zn", "2a", 0, 0, 0.334], ["Zn", "2a", 0, 0, 0.6635], ["Zn", "2b", 0.5, 0, 0.2189], ["Zn", "2b", 0.5, 0, 0.5516], ["Zn", "2b", 0.5, 0, 0.8877]], "relaxed_in": "r²SCAN", "starting_structure": "a calculated one from the Alexandria database"}, "values": {"plasma_frequency_eV": 3.63, "rms_fermi_velocity_1e5_m_per_s": 4.24, "resistivity_times_mean_free_path_1e-16_ohm_m2": 17.4, "lowest_plasma_frequency_eV": 3.19, "highest_plasma_frequency_eV": 4.33, "resistivity_times_mean_free_path_along_best_axis_1e-16_ohm_m2": 12.9, "resistivity_times_mean_free_path_along_worst_axis_1e-16_ohm_m2": 21.5}, "ground_state": {"method": "r²SCAN", "program": "dft", "energy_above_hull_meV_per_atom": 35, "magnetic_order": "antiferromagnetic", "kind_of_order_is_decided_in_this_method": false}, "notes_on_the_results": {"notes": ["The plasma frequency is 4.33 eV along a, 3.25 along b and 3.19 along c, with a root mean square of 3.63. On their own k-mesh, these sums have 0.40 states per eV and atom at the Fermi level.", "The resistivity times λ is 12.9 × 10⁻¹⁶ Ω m² along a, 20.5 along c and 21.5 along b, with a harmonic mean of 17.4.", "The remaining notes are on the crystal's structure and ground state.", "Another structure of this formula, one from Alexandria in space group Cmmm, lies 24 meV per atom below the crystal.", "The magnetic order is undecided, since the lowest states are too close to rank with confidence.", "In its magnetic order, a distortion shifts atoms by up to 0.02 Å, which is averaged out in the structure that is given."]}, "run_times": {"this_property": ["r²SCAN single point with band energies, 16 runs (24 atoms, 280 k-points, spin-polarised): from 2.5 min (bands at 64 k-points) to 9.5 min (bands at 573 k-points) on 16 vCPUs, summing to 92 min.", "BoltzTraP2, band interpolation and Boltzmann transport, 4 runs (24 atoms, 22 bands): from 5 s (64 irreducible k-points) to 16 s (1,254 irreducible k-points) on 4 vCPUs (AMD EPYC), summing to 37 s.", "BoltzTraP2, band interpolation and Boltzmann transport (24 atoms, 22 bands, 3,435 irreducible k-points): 35 s on 32 vCPUs (AMD EPYC).", "Together these used 25 vCPU-hours."]}}